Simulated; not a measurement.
{"material": "amorphous Ge₃₉P₁₂Se₂₇S₂₂", "nominal_atomic_percent": {"Ge": 39.0, "P": 12.0, "S": 22.0, "Se": 27.0}, "how_its_cells_were_made": "A learned potential (a NEP) cooled 6 melts of about 100 atoms (starting temperature 1200 K) at 0.7 K/ps, under 0.3 GPa, and another, PET-MAD, annealed them. VASP, in r²SCAN+rVV10 without spin, then relaxed each glass's atoms and volume at 0 K. The melts were cooled under a load, which was chosen to bring six trial glasses near their measured densities. So fast a quench leaves more disorder than a real glass has, and the composition may really crystallise or unmix.", "cell": "Number 1 of 6. One cell's values scatter about the glass's.", "atoms_in_the_cell": {"Ge": 39, "P": 12, "S": 22, "Se": 27}, "structure": {"method": "A learned potential's quench, last relaxed in r²SCAN+rVV10 by our DFT code.", "cubic_cell_side_angstrom": 13.624, "positions_angstrom": {"Ge": [[5.08, 2.13, 4.55], [12.78, 7.62, 6.45], [4.69, 7.17, 3.35], [12.19, 0.39, 6.91], [0.39, 12.22, 9.03], [4.14, 5.43, 0.27], [6.61, 4.65, 2.49], [3.57, 10.78, 9.55], [10.81, 11.61, 12.59], [12.9, 0.49, 10.6], [9.07, 13.01, 3.97], [8.44, 1.94, 11.6], [10.28, 6.89, 8.71], [11.48, 7.9, 12.78], [11.74, 2.63, 11.94], [10.28, 11.84, 8.2], [9.87, 3.84, 1.17], [6.63, 10.68, 11.6], [5.11, 8.7, 12.22], [13.28, 4.91, 4.71], [7.27, 8.76, 8.99], [11.03, 3.71, 6.9], [7.82, 10.74, 1.19], [5.85, 5.61, 6.18], [0.13, 9.91, 11.75], [13.08, 10.67, 1.47], [13.0, 5.43, 7.62], [10.05, 6.24, 4.1], [0.38, 13.47, 3.46], [2.93, 1.35, 9.05], [6.53, 2.66, 8.36], [5.76, 5.32, 10.73], [2.48, 7.16, 7.09], [6.5, 10.26, 4.06], [0.57, 7.44, 1.49], [13.45, 2.89, 1.54], [4.04, 11.82, 0.18], [3.12, 13.18, 5.97], [5.09, 0.89, 11.42]], "P": [[4.5, 3.97, 3.18], [2.54, 12.7, 8.19], [5.27, 7.8, 9.76], [4.52, 9.22, 4.73], [6.53, 12.6, 4.28], [8.34, 9.32, 2.96], [4.15, 8.63, 8.07], [11.29, 2.06, 1.84], [5.51, 8.15, 6.35], [7.97, 10.62, 5.96], [9.54, 10.56, 4.38], [7.66, 8.54, 6.65]], "S": [[11.06, 4.04, 4.5], [12.68, 11.81, 7.18], [1.21, 9.61, 2.2], [3.33, 10.18, 12.26], [11.29, 1.06, 0.0], [5.6, 10.27, 1.21], [11.34, 9.36, 1.12], [10.09, 5.96, 1.69], [6.32, 5.9, 0.62], [1.19, 1.01, 1.75], [10.01, 0.27, 7.0], [11.56, 9.76, 11.15], [8.45, 2.92, 9.37], [1.56, 5.55, 8.31], [13.21, 1.55, 8.53], [12.25, 12.21, 2.88], [6.04, 12.73, 12.56], [9.73, 3.92, 12.49], [7.28, 5.95, 4.17], [0.3, 7.87, 12.61], [0.82, 4.43, 2.8], [8.58, 10.19, 12.74]], "Se": [[9.28, 5.46, 7.13], [3.7, 3.25, 1.19], [12.54, 7.29, 4.09], [0.18, 11.88, 13.09], [2.04, 11.95, 4.27], [13.61, 3.8, 12.98], [3.08, 1.95, 5.8], [3.44, 5.48, 11.68], [5.27, 0.3, 2.98], [7.03, 2.5, 5.95], [13.26, 1.43, 5.07], [1.13, 8.96, 6.36], [8.52, 12.92, 1.58], [12.07, 6.0, 9.87], [7.31, 11.13, 9.37], [2.79, 0.72, 11.58], [5.41, 12.5, 6.28], [6.15, 2.78, 12.27], [8.78, 7.59, 10.38], [5.5, 0.54, 9.06], [1.11, 9.84, 9.56], [10.97, 8.81, 7.44], [4.78, 4.21, 8.72], [10.63, 13.07, 10.42], [3.1, 7.33, 1.31], [7.93, 2.77, 2.08], [3.37, 5.88, 5.22]]}}, "density": {"method": "The volume that VASP's r²SCAN+rVV10 gave after the learned potential's quench.", "known_error": "It was about 4% under the measured density in 32 chalcogenide glasses and films.", "g_per_cm3": 3.97}, "thermal_conductivity": {"method": "Calculated by the harmonic theory of Allen and Feldman, in r²SCAN+rVV10 without spin, by our plane-wave PAW DFT code. That relaxed the cell's atoms again at its volume, to 0.003 eV/Å, and found its force constants by perturbation theory, at 300 eV and Γ. They were interpolated to 4×4×4 wavevectors, with the long-ranged forces of the Born charges. A mode's diffusivity sums its couplings to the others by the heat flux, and we gave that sum's delta function a Gaussian's standard deviation of 0.53 meV, which is four spacings of the lower half of the modes. The modes have Bose–Einstein statistics, and the structure is frozen at every temperature. Anharmonicity, the long free paths of sound waves, any electrons' heat and a film's interfaces are left out.", "known_error": "It usually reads low, and it failed its check on changes. For about 35 chalcogenide glasses and films at room temperature, it gave a median of about 0.75 of the measured value, and 0.6 to 1.15 for eight in ten. Most bulk selenides read about 0.7, as did Ge₂Sb₂Te₅, the best-measured film, while one laboratory's films and two Te-rich glasses mostly read high. It followed the changes among bulk Ge–Ga–Se glasses, but among like tellurides it did worse than assuming none. Other temperatures are unchecked, and many such glasses soften or crystallise below 600 K.", "at_300_k_w_per_m_k": 0.196, "along_x_y_and_z_at_300_k_w_per_m_k": [0.183, 0.17, 0.235], "by_temperature_w_per_m_k": {"100 K": 0.167, "150 K": 0.183, "200 K": 0.19, "250 K": 0.194, "300 K": 0.196, "400 K": 0.199, "500 K": 0.2, "600 K": 0.201}}, "dielectric_response": {"method": "Perturbation theory in r²SCAN+rVV10 by our DFT code, on one shifted k-point, with the ions' part from the harmonic modes at Γ. One soft mode can dominate that part in a cell.", "known_error": "These weren't checked against measurements, and defect levels in a quenched cell's gap can inflate them. In 99 chalcogenide cells the electronic constant was a median 6% above that of a method in VASP, and the static one 9%. In this cell, the program warned that the k-points may be too few for this response.", "electronic_dielectric_constant": 8.52, "static_dielectric_constant": 15.8, "mean_born_charges_e": {"Ge": 2.34, "P": -0.48, "S": -1.97, "Se": -1.56}}, "run_times": ["r²SCAN+rVV10 relaxation, perturbation theory with a field and Allen–Feldman sums in our DFT code (100 atoms): 748 s on 16 vCPUs (AMD EPYC)."]}